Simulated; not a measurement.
{"film": "amorphous In–Zn oxide (In:Zn = 1:1)", "defect": "an oxygen vacancy", "method": "Plane-wave PAW DFT in VASP 6.6.1, with the potentials In_d, Ga_d_GW, Zn, O and H, at 450 eV, in a periodic amorphous cell of about 72 metal atoms, made self-consistent at the one k-point (¼, ¼, ¼). Each run begins with a rough one in PBEsol, which in a charged cell gives a BRMIX warning, as it starts from neutral atoms. Every run is a single point at a structure that r²SCAN relaxed in our DFT code, in a cell that a learned potential had quenched. A defect's structure is a minimum from a search about one site. It needn't be the lowest there, nor its charge the stable one. The cell has one defect for about 100 O, and a uniform background cancels any charge. Its O are matched to the perfect film's by the least movement, which also names any vacant site, and a distance from the defect is from the nearest of that site and its H. r²SCAN and LAK are meta-GGAs, and HSE06 is a screened hybrid. A shift is a core electron's binding energy, as XPS sees it, less its element's mean in the perfect cell. An initial-state shift has no hole, and is that of the depth of r²SCAN's 1s level, for the metals too. A shift with the hole comes from the cost in total energy of taking an electron from one atom's O 1s, In 3d, Ga 2p or Zn 2p shell and out of the cell, while the valence electrons relax, without spin, and the atoms and the other core electrons are held. That cost less the 1s level's depth is set against its mean over eight O, or two atoms of that metal, drawn at random from the perfect cell, and the difference is added to the initial-state shift. A defect's cell is aligned with the perfect one on the levels of the half of the atoms that lie furthest from the defect. The atoms described are any hydroxyl's O, the nearest metal to any H on metal and, where electrons are trapped, the nearby metal or pair of metals whose spheres gain most s electrons in r²SCAN. Beside an H, those must also match the metals that hold the electrons in our DFT code. If that leaves no O or no metal, the most changed one is added, which is that within 4 Å whose 1s level the defect moves most, up or down. In, Ga and Zn count as bonded to O within 2.65, 2.35 and 2.5 Å, and to H within 2.45, 2.2 and 2.25, and H to O within 1.3.", "film's_making": "The film is modelled by 7 cubic, periodic and stoichiometric cells of 162 atoms, with no surface and no hydrogen of their own. A learned potential cooled each from a melt, at 10 K/ps from 1,900 to 700 K, at no pressure. 5 more of this film's cells were dropped for beginning to crystallise. r²SCAN relaxed the cells to zero pressure, though a cube keeps a shear stress of about 1 GPa, and aged them: it put a vacancy (neutral, and +2) or a proton at each O, or a hydride beside each metal atom, relaxed, undid that and relaxed again, and kept any form that was over 0.04 eV lower with no O–O or metal–metal bond. A wider search can still find lower ones. A sputtered or ALD film isn't made so, and its structure may differ.", "known_errors": "An initial-state shift can have the wrong sign beside a defect: in our first 450 or so defects, r²SCAN's hole added 0.4 to 1.0 eV at a hydroxyl, and took 0.3 to 1.0 eV from a metal with trapped electrons, 0.2 ± 0.1 from a hydride's metal and 0.1 ± 0.2 from an O beside a vacancy. Beside a charged defect that was alone, with no free carriers, the shifts would be roughly 0.2 eV higher for each positive charge and lower for each negative one, which can be 100% of them, and that isn't added. The few drawn atoms leave the zero of the shifts with a hole unsure by about 0.04 eV, or 8% of a shift of 0.5 eV. In five defects' cells, a cutoff of 600 eV or four k-points moved r²SCAN's shifts by at most 0.01 eV, or 2% of their mean size. Between gases, such shifts were within about 5% of those of PySCF with all electrons, though each metal had only two or three gases. No larger cell was tried, and no second code has repeated a film.", "lab_check": "Against hydroxyls' measured O 1s shifts in eight crystalline hydroxides and oxyhydroxides, r²SCAN's were 14% (0.16 eV) off on average, mostly too small, which passes our bar of 25%. LAK's and HSE06's were 12% off. In amorphous InGaZnO₄, ZnGa₂O₄ and ZnAl₂O₄, seven separations of O 1s from a metal's line, less the same in that metal's own oxide, were 92% (0.23 eV) off in r²SCAN, which misses that bar, though the sources themselves scatter by 0.1 to 0.3 eV. The shifts of metal–metal bonds in GaSe and InSe had the right sign and were 33% too small, but are too few for a test. No shift at a vacancy or a hydride was checked.", "series": "XPS shifts: oxygen vacancies in amorphous In–Zn oxide (In:Zn = 1:1)", "cell": {"name": "cell 2, site 93", "atoms_with_no_defect": "In36 Zn36 O90", "side_Å": 12.77, "film's_density_g/cm³": 6.32}, "charge": "0", "metals_about_the_vacant_site_in_the_perfect_film": "InZn3", "atoms_within_4_Å_of_the_defect_or_described_below,_by_their_numbers_in_this_cell,_xyz_in_Å": "the vacant site: 0.00 0.00 0.00; In 11: 1.06 -1.26 -0.27; Zn 52: -1.24 0.19 -1.13; Zn 37: 0.86 1.51 0.08; Zn 71: -1.44 -0.95 2.01; O 100: -1.88 -1.61 -1.03; O 88: 0.08 -2.22 1.73; O 148: -0.64 2.67 0.85; O 101: -2.75 0.34 1.03; O 138: 2.00 1.75 1.65; O 96: 2.75 -1.21 0.90; O 120: 2.27 1.71 -1.42; O 145: -0.63 0.54 -3.13; Zn 50: 1.29 0.80 -2.93; O 104: -2.50 1.64 -1.47; O 127: 1.94 -1.01 -2.56; Zn 39: -1.97 1.80 2.11; O 121: -0.86 0.62 3.27; O 151: 1.02 -3.42 -0.67; Zn 56: 3.03 0.12 2.21; Zn 58: -1.89 3.32 -0.59; In 15: -0.99 -3.40 -1.60", "about_this_form": ["In r²SCAN this form's highest filled level lies 0.3 to 0.7 eV under the conduction edge. "], "atoms": [{"line": "O 1s of atom 121", "is": "the most changed O within 4 Å", "neighbours_(and_how_many_O_each_metal_has)": "Zn at 2.00 Å (4 O), Zn at 2.02 Å (4 O), Zn at 2.09 Å (4 O), In at 2.20 Å (6 O)", "from_the_defect_Å": 3.44, "in_the_perfect_film": "Zn at 1.91 Å (4 O), Zn at 1.95 Å (4 O), In at 2.09 Å (6 O)", "moved_from_there_Å": 0.26, "initial-state_shift_in_r²SCAN_eV": 0.17, "of_which_the_change_from_the_perfect_film_eV": 0.69, "shift_with_the_hole_eV": {"r²SCAN": 0.16, "LAK": 0.15, "HSE06": 0.14}}, {"line": "In 3d of atom 11", "is": "a metal with a share of the trapped electrons", "neighbours": "O at 2.06, 2.20, 2.43 and 2.46 Å; nearest metal Zn at 2.79 Å", "from_the_defect_Å": 1.67, "in_the_perfect_film": "O at 2.03, 2.05, 2.11, 2.26 and 2.40 Å; nearest metal Zn at 3.08 Å", "moved_from_there_Å": 0.37, "s_electrons_gained_in_r²SCAN": 0.11, "initial-state_shift_in_r²SCAN_eV": 0.49, "of_which_the_change_from_the_perfect_film_eV": 0.34, "shift_with_the_hole_eV": {"r²SCAN": -0.1, "LAK": -0.09, "HSE06": -0.14}}], "other_atoms_within_4_Å": {"columns": "the atom (and its neighbours), its distance from the defect in Å, its initial-state shift in r²SCAN, and the change in that from the perfect film, in eV", "rows": ["Zn 52 (3 O, was 4 O) 1.69 0.53 0.70", "Zn 37 (3 O, was 4 O) 1.73 0.97 1.08", "Zn 71 (4 O, was 5 O) 2.64 0.43 0.21", "O 100 (In2Zn, was In2Zn2) 2.68 -0.40 -0.40", "O 88 (In2Zn2) 2.81 0.37 0.14", "O 148 (InZn3) 2.87 0.10 0.25", "O 101 (InZn3) 2.95 -0.37 0.05", "O 138 (InZn3) 3.13 0.17 0.16", "O 96 (InZn2) 3.14 -0.28 -0.11", "O 120 (In2Zn2) 3.18 -0.07 0.00", "O 145 (InZn3) 3.24 -0.11 -0.16", "Zn 50 (4 O) 3.31 0.04 -0.20", "O 104 (In2Zn2) 3.33 -0.31 -0.04", "O 127 (In2Zn2) 3.37 0.13 -0.35", "Zn 39 (4 O) 3.41 -0.12 0.39", "O 151 (In3Zn) 3.63 0.29 -0.12", "Zn 56 (4 O) 3.75 -0.10 0.09", "Zn 58 (5 O) 3.87 -0.34 0.03", "In 15 (6 O) 3.89 -0.48 -0.10"]}, "initial-state_shifts_in_r²SCAN_of_the_cell's_89_O": {"mean_change_from_the_perfect_film_of_the_12_within_4_Å_eV": 0.01, "greatest_eV": {"here": 0.63, "at_the_same_sites_in_the_perfect_film": 0.64}, "number_over_+0.8_eV": {"here": 0, "at_the_same_sites_in_the_perfect_film": 0}}, "mean_seconds_for_one_hole_on_16_vCPUs,_with_the_last_two_starting_from_r²SCAN's_orbitals": {"the start in PBEsol": 241, "r²SCAN": 544, "LAK": 524, "HSE06": 2348}, "run_times": ["r²SCAN ground state, with core levels and field gradients, in VASP, 2 runs (161 to 162 atoms): 866 to 1,083 s each on 16 vCPUs (AMD EPYC).", "single points with a core hole in r²SCAN, then LAK, then HSE06, in VASP, 2 runs (161 atoms): 3,019 to 4,299 s each on 16 vCPUs (AMD EPYC).", "LAK ground state, with core levels and field gradients, in VASP (161 atoms): 891 s on 16 vCPUs (AMD EPYC).", "HSE06 ground state, with core levels and field gradients, in VASP (161 atoms): 2,294 s on 16 vCPUs (Intel Xeon)."]}